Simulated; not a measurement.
{"formula": "NH4InCl4", "space_group": "I4_1/a", "property": "electric field gradients and quadrupole couplings", "method": {"name": "r²SCAN+rVV10", "program": "dft", "known_error": "In our tests on 74 crystals, 83 quadrupole couplings of various elements lay typically 10% from the measured ones, and within 25% four times in five, though small ones can be far off."}, "notes": ["The gradients are for atoms at rest. Vzz is the tensor's principal value of largest size. A coupling is the size of eQVzz/h, for the isotope's tabulated quadrupole moment Q (Stone, IAEA, INDC(NDS)-0833, 2021).", "Spin–orbit coupling is left out, which can move the gradients at and beside In. In our tests it moved some heavy elements' by next to nothing, and Bi's in Bi₂Se₃ by over half.", "Our tests had no ²H, and no ¹⁴N in a molecule. Where water or a CH₃, NH₃ or NH₄ group turns, a measured coupling is an average, and can be far smaller.", "The remaining notes are on the crystal's structure and ground state.", "In a crystal of molecules, the gap in r²SCAN+rVV10 was typically 35 to 45% narrower than by G₀W₀ in our tests."], "structure": {"origin_choice": 2, "cell": {"a": 6.992, "c": 14.879}, "sites": [["N", "4a", 0, 0.25, 0.125], ["H", "16f", -0.0433, 0.1388, 0.1651], ["In", "4b", 0, 0.25, 0.625], ["Cl", "16f", 0.1684, 0.0155, 0.7105]], "relaxed_in": "r²SCAN+rVV10", "starting_structure": "a calculated one from the Materials Project"}, "values": {"sites": {"N": {"Vzz_1e21_V_per_m2": 0.07, "asymmetry": 0.0, "isotope": "14N", "quadrupole_coupling_size_MHz": 0.035, "highest_NQR_line_MHz": 0.026}, "H": {"Vzz_1e21_V_per_m2": 3.05, "asymmetry": 0.01, "isotope": "2H", "quadrupole_coupling_size_MHz": 0.211, "highest_NQR_line_MHz": 0.159}, "In": {"Vzz_1e21_V_per_m2": 3.68, "asymmetry": 0.0, "isotope": "115In", "quadrupole_coupling_size_MHz": 68.7, "highest_NQR_line_MHz": 11.4}, "Cl": {"Vzz_1e21_V_per_m2": 16.5, "asymmetry": 0.1, "Vzz_axis": "towards a neighbouring In", "isotope": "35Cl", "quadrupole_coupling_size_MHz": 32.6, "highest_NQR_line_MHz": 16.3}}}, "ground_state": {"method": "r²SCAN+rVV10", "program": "dft", "energy_above_hull_meV_per_atom": 8, "magnetic_order": "none"}, "notes_on_the_results": {"notes": ["Among the atoms of Cl, Vzz lies along 4 different directions.", "By Löwdin's projections, Cl's p orbital along the axis of Vzz holds 1.65 electrons, and the two across it 1.92 each on average. These counts move charge from anions to cations, so they compare only between sites with like neighbours, and to about 0.03 electron. In our tests such counts followed large changes of a gradient, but not always those of about 10%."]}, "run_times": {"this_property": ["r²SCAN+rVV10 single point with electric field gradients (20 atoms, 128 k-points): 9 s on 16 vCPUs (AMD EPYC).", "r²SCAN+rVV10 single point (20 atoms, 128 k-points): 9 s on 16 vCPUs (AMD EPYC).", "Together these used 4.8 vCPU-minutes."]}}